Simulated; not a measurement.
{"formula": "Dy2O3", "space_group": "Ia-3", "property": "relaxed structure and ground state", "method": {"name": "BEEF-vdW", "program": "VASP 6.6.1", "in_general": "The crystal is relaxed with density functional theory in VASP, a plane-wave PAW code, using BEEF-vdW, a nonlocal van der Waals functional that was trained on molecules, solids and surfaces, with spin. DFT starts from a learned potential's guess (PET-MAD or PET-OMat) where that lies near the starting structure, and from the starting structure too where the guess goes far. A few collinear magnetic orders are tried wherever a moment survives, and the relaxation keeps the starting symmetry unless such an order lowers it. All this is at 0 K, for perfectly ordered crystals, without zero-point energy, spin–orbit coupling or a Hubbard U. VASP gives the energies, forces and stresses, and our own optimiser moves the atoms and the cell, with the stress corrected for the finite cutoff.", "caveats": ["Holding 4f in the core can leave false steps in formation energy against La and Lu, which keep it in the valence. We haven't measured them in BEEF-vdW. A frozen 4f shell overstates the lanthanides' contraction. In our r²SCAN tests against measured cells, insulators' volumes were typically 2% too large with Pr or Nd and 1 to 2% too small with Dy to Tm, against 0.5% too large with Y, La or Lu.", "Our PAW files hold the 4f electrons of Dy in the core, as those of a trivalent ion, so its 4f moments and levels are left out unless a method treats that shell by name."]}, "notes": ["Dy is calculated as trivalent, with its 4f electrons held in the core, so their moment and levels are left out.", "Holding 4f in the core can leave false steps in formation energy against La and Lu, which keep it in the valence. We haven't measured them in BEEF-vdW. A frozen 4f shell overstates the lanthanides' contraction. In our r²SCAN tests against measured cells, insulators' volumes were typically 2% too large with Pr or Nd and 1 to 2% too small with Dy to Tm, against 0.5% too large with Y, La or Lu."], "structure": {"cell": {"a": 10.714}, "sites": [["Dy", "8a", 0, 0, 0], ["Dy", "24d", 0.2821, 0, 0.25], ["O", "48e", 0.0985, 0.1413, 0.6294]], "relaxed_in": "BEEF-vdW", "starting_structure": "a calculated one from the Materials Project", "before_relaxation": {"space_group": "Ia-3", "cell": {"a": 10.665}, "sites": [["Dy", "8a", 0, 0, 0], ["Dy", "24d", 0.2821, 0, 0.25], ["O", "48e", 0.0989, 0.1411, 0.6293]]}}, "values": {"volume_Å3_per_atom": 15.37, "density_g_per_cm3": 8.06, "formation_energy_eV_per_atom": -3.607, "band_gap_eV": 3.99, "least_direct_gap_eV": 4.01, "magnetic_order_without_4f_moments": "none"}, "notes_on_the_results": {"notes": ["Relaxed Dy₂O₃: space group Ia-3, 40 atoms in the primitive cell, 15.37 Å³ per atom, 8.06 g/cm³", "Neighbours: Dy1 has 6 O at 2.31 Å [DyO₆ octahedron, angles 80 to 100°]. Dy2 has 6 O (2 at 2.27, 2 at 2.29 and 2 at 2.37 Å). O has 4 Dy at 2.27 to 2.37 Å. The shortest Dy–Dy distance is 3.55 Å.", "Formation energy: −3.607 eV per atom, from hcp Dy (space group P6_3/mmc) and O₂ molecules.", "Magnetism: no moments survive from a start with parallel spins. Dy's 4f moment is left out, since its 4f electrons are held in the core.", "Band gap (BEEF-vdW): 3.99 eV, indirect, from a point near k = (0.5, 0, 0) to Γ. At their nearest, the two edges' k-points lie 0.29 Å⁻¹ apart. The least direct gap is 4.01 eV, at Γ. Here k is in the reciprocal axes of the conventional cell."]}, "run_times": {"this_calculation": ["The learned potential PET-OMat, first guess at the structure, which DFT may not use (40 atoms): 10 s on 4 vCPUs (Intel Xeon).", "VASP, BEEF-vdW single point, 2 runs (40 atoms): 3.1 min (2×2×2 k-mesh, spin-polarised, light settings) and 4.5 min (32 k-points) on 32 vCPUs (AMD EPYC).", "The learned potential PET-OMat, finite-difference Hessian to precondition DFT's relaxation (40 atoms): 9 s on 4 vCPUs (Intel Xeon).", "VASP, BEEF-vdW relaxation (40 atoms, 2×2×2 k-mesh, 3 steps): 7.7 min on 32 vCPUs (AMD EPYC).", "VASP, BEEF-vdW single point with band energies (40 atoms, 3×3×3 k-mesh, bands at 38 k-points): 10 min on 32 vCPUs (AMD EPYC).", "Together these used 14 vCPU-hours."]}}